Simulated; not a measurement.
{"formula": "ErTiSi", "space_group": "P4/nmm", "property": "a calculation that gave no result", "of": {"calculation": "the spins' linear response", "settings": {"transition": "Curie", "functional": "r2SCAN"}}, "method": {"name": "the spins' linear response, for the crystal as relaxed in r²SCAN", "program": "our DFT code"}, "notes": ["The remaining notes are on the crystal's structure and ground state.", "Er is calculated as trivalent, with its 4f electrons held in the core, so their moment and levels are left out. Its PAW file is pslibrary's, regenerated with an added f projector that was set by agreement with VASP.", "r²SCAN can give a metal moments that are too large, or that the real one lacks, and can choose the wrong order."], "structure": {"origin_choice": 2, "cell": {"a": 3.993, "c": 7.561}, "sites": [["Er", "2c", 0.25, 0.25, 0.3481], ["Ti", "2a", 0.75, 0.25, 0], ["Si", "2c", 0.25, 0.25, 0.7588]], "relaxed_in": "r²SCAN", "starting_structure": "a calculated one from the Materials Project"}, "ground_state": {"method": "r²SCAN", "program": "our DFT code", "energy_above_hull_meV_per_atom": 0, "magnetic_order_without_4f_moments": "ferromagnetic"}, "notes_on_the_results": {"notes": ["The calculation in r²SCAN gave no ordering temperature. The response couldn't be completed, as happens where a moment dies on the finer mesh or the state is unstable, so there are no values."]}, "run_times": {"this_calculation": ["Our DFT code, r²SCAN single point (6 atoms, 128 k-points, spin-polarised, light settings): 9 s on 4 vCPUs (AMD EPYC).", "Our DFT code, r²SCAN single point with exchange couplings, stopped by an error (6 atoms, 1,183 k-points, spin-polarised): 76 s on 16 vCPUs (AMD EPYC).", "Together these used 21 vCPU-minutes."]}}